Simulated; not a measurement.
{"formula": "LiUI4Cl2", "space_group": "C2", "property": "magnetic ordering temperature, exchange couplings and magnons", "method": {"name": "r²SCAN+rVV10 fit to collinear orders' energies, with a classical Monte Carlo", "program": "The DFT code and UppASD 6.0.2", "known_error": "Our tests had too few crystals with such spins to give its error."}, "notes": ["These values belong to the calculated collinear order, which may well not be the real one, and another order would have others.", "The couplings are from the energies of collinear orders, with the relaxed crystal held. 14 runs were made, in cells of up to 32 atoms. The k-meshes have 10 to 24 points.", "The Curie–Weiss temperature is much rougher than an ordering temperature, and can have the wrong sign where couplings compete.", "With the same couplings, quantum spins S would have mean-field and Curie–Weiss temperatures (S + 1)/S times as large as these classical ones.", "The remaining notes are on the crystal's structure and ground state.", "A partly filled 5f shell has several states in r²SCAN, and a calculation can end in one that is up to 0.1 eV per atom above the lowest, with another gap and another ranking of the magnetic orders.", "The ground state's moments on uranium are the spins alone, without the orbital moments that spin–orbit coupling brings. The real moments on uranium, and their order, may be quite different, or they may vanish.", "r²SCAN puts the filled 5f levels of uranium too high and the empty ones too low, so the real gap may be much wider than r²SCAN's, as it was by 1.5 to 2 eV in our tests of three dioxides.", "r²SCAN+rVV10 can choose the wrong magnetic order, or give one to a crystal that really has none."], "caution": "Some of these results are doubtful; see the notes after them.", "values": {"neel_temperature_K": null}, "structure": {"cell": {"a": 6.728, "b": 13.09, "c": 6.842, "beta": 104.86}, "sites": [["Li", "2a", 0, 0, 0], ["U", "2b", 0, 0.1022, 0.5], ["I", "4c", 0.2507, 0.9418, 0.7494], ["I", "4c", 0.2529, 0.2556, 0.7472], ["Cl", "4c", 0.2328, 0.0966, 0.2579]], "relaxed_in": "r²SCAN+rVV10", "starting_structure": "a calculated one, made by putting other elements into a structure from the Materials Project or the Crystallography Open Database and relaxing it with the learned potential PET-OMat"}, "ground_state": {"method": "r²SCAN+rVV10", "program": "dft", "energy_above_hull_meV_per_atom": 28, "magnetic_order": "antiferromagnetic"}, "notes_on_the_results": {"notes": ["The fit is too poor for any of the figures below to be given as a value. Such a misfit comes from couplings of more than two spins, from orbitals that are filled differently in different orders, or from longer couplings than could be fitted.", "They are fitted to E = −Σ J e·e over pairs of unit vectors, so a positive J favours parallel spins. There are 4 couplings, out to 8.3 Å, which take in those of longer bonds. Of the couplings, 2 are too small to tell from none, and taken as none. The fit misses the energies by 0.34 meV per spin, where those energies span 2.8 meV per spin. The spins are U 1.0 μB, as their shares of the net moment when all are parallel. Spin–orbit coupling is left out, and the functional describes the f moments of U badly, so what follows may be far from the truth.", "The chief couplings in meV, each with the first atom's number of such neighbours and how their spins lie: U–U −0.18 (4 at 7.36 Å, parallel), −1.00 (2 at 8.27 Å, opposed).", "All of one atom's couplings add up to: U +1.27 meV. In such a sum each counts as positive where it favours this order. In the model, parallel spins lie 2.0 meV per spin above this order, with the structure held.", "Cooled in UppASD, the model ends in another collinear order, 0.73 meV per spin below this order. That gain is 53.5% of the cooled state's energy. In that state the U–U pairs at 7.36 Å that are parallel in this order have a mean cosine of −1.00.", "In a classical Monte Carlo (UppASD) the cooled state orders at 6.2 K, against 11 K in mean field. That state isn't the collinear order that was calculated. The order's stiffness depends on distant couplings, which stand in for all longer ones, so the Monte Carlo's figure is rough. The Curie–Weiss temperature is −11 K for these classical spins.", "The remaining notes are on the crystal's structure and ground state.", "The crystal's relaxation moved far from the starting structure."]}, "run_times": {"this_property": ["r²SCAN+rVV10 single point, 14 runs (spin-polarised): from 11 s (16 atoms, 24 k-points) to 31 s (32 atoms, 12 k-points) on 16 vCPUs, summing to 4.4 min.", "UppASD, classical Heisenberg Monte Carlo temperature scan with the model's ground state (2 spins and 6 couplings per cell, supercells of some thousands of spins): 17 s on 16 vCPUs (Intel Xeon).", "Together these used 74 vCPU-minutes."]}}